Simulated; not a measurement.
{"material": "Al0.83Sc0.17N with In on 2.08% of the cation sites, stress-free", "wanted": "its permittivity, stiffness and piezoelectric constants", "series": ["Wurtzites with 1 In on cation sites, in a cell of 48 formula units, stress-free: the host changes", "Al0.83Sc0.17N with 1 X on cation sites, in a cell of 48 formula units, stress-free: the element X changes", "Al0.83Sc0.17N with n In on cation sites, in a cell of 48 formula units, stress-free: the number n changes"], "method": "Plane-wave PAW DFT in our DFT code, at 0 K, in a neutral periodic cell of 48 formula units, Al39Sc8InN48, with a smooth cutoff centred at 570 eV (510 in HSE06). Structures were searched with the learned potential PET-MAD, and relaxed on the forces of r²SCAN+rVV10. The cations are in one fixed quasi-random arrangement. The cell's a and c are relaxed, and it keeps its hexagonal shape. Values in r²SCAN, PBEsol, LDA and HSE06 are each relaxed again in that functional, on its own lattice. Gaps are between the last filled and the first empty level on four k-points that include Γ, after a search for lower electronic states. Optical permittivities and Born charges are by perturbation theory, on k-points that our DFT code refines. The ions' harmonic response, the stiffness and the Berry phases are by finite differences on the k-point (¼, ¼, ¼), and in HSE06 on those four points.", "definitions": "Permittivities are relative and at fixed strain, stiffnesses are at fixed field, and piezoelectric constants are the proper ones. All are those of one domain, with no part from moving walls, hopping defects or a change of phase. Axis 3 is c, from a cation to the anion that it bonds along c, and the tensors are averaged about it. d33f = e33/C33 and e31f = e31 − e33·C13/C33 are a clamped film's, kt² = e33²/(e33² + ε₀·ε33·C33), and the sound speed is the longitudinal one at open circuit. The effective polar frequency is that at which one vibration with all the Born charges' strength would give the ions' part of the permittivity. The shifts are means along axis 3, for a field or a strain along it, and linearity is tested only there. Coordinations are Hoppe's effective ones.", "known_errors": ["Mean errors of r²SCAN+rVV10 against measurements at room temperature, with marks that were set beforehand: undoped wurtzites' stiffness, 5% on 15 values (mark 10%); undoped wurtzites' piezoelectric constants, 17% on 6 values (mark 20%); undoped wurtzites' static permittivity, 8% on 5 values (mark 15%); AlScN's stiffness, 5% on 14 values (mark 10%) and 8% on 6 changes with doping (mark 50%); AlScN's piezoelectric constants e, 10% on 11 values (mark 20%) and 22% on 2 changes with doping (mark 50%); AlScN's piezoelectric constants d, 13% on 7 values (mark 30%); d33 in wurtzite alloys other than AlScN, 57% on 4 values (mark 30%), which misses; their gain in d33, 37% on 6 changes with doping (mark 50%); AlN alloys' coupling, 36% on 7 values (mark 30%) and 65% on 2 changes with doping (mark 50%), which misses; AlN alloys' sound speed, 6% on 5 values (mark 7%) and 20% on 3 changes with doping (mark 50%); AlN alloys' static permittivity, 19% on 8 values (mark 20%); wurtzites' optical permittivity, 12% on 11 values (mark 10%) and 37% on 5 changes with doping (mark 50%), which misses.", "For AlN and its alloys alone, the sizes were off by these amounts: static permittivity −35 to +15% (9 values); constants e −13 to +24% (14 values); constants d −22 to +28% (9 values); coupling −4 to +94% (7 values); stiffness −16 to +14% (19 values); optical permittivity −6 to −3% (3 values).", "Most alloys' measured values are films' or resonators', and laboratories differ by up to about half, so that error may not all be the method's. Strained films, GaN's piezoelectric constants and hosts other than AlN, GaN and ZnO weren't checked against measurements.", "Against denser k-meshes, in three alloys, the semilocal permittivities, stiffnesses and e33 moved by 0.2% at most, and the shears' e by under 2%.", "In 8 polar cells VASP, along our DFT code's patterns of shifts, differed on average by 12.6% in the ions' part of ε33, 1.2% in e33 and 0.3% in C33.", "In 12 nitride alloys, the standard deviation between two or three quasi-random arrangements was 0 to 8% in e33, 1 to 12% in d33f and 0 to 5% in ε33."], "phases": {"wurtzite": {"static_permittivity_33": {"r²SCAN+rVV10": 10.85, "r²SCAN": 10.88, "PBEsol": 11.57, "LDA": 11.32, "HSE06": 10.77}, "static_permittivity_11": {"r²SCAN+rVV10": 8.69, "r²SCAN": 8.73, "PBEsol": 9.23, "LDA": 9.03, "HSE06": 8.58}, "optical_permittivity_33": {"r²SCAN+rVV10": 4.85, "r²SCAN": 4.84, "PBEsol": 5.3, "LDA": 5.22, "HSE06": 4.68}, "optical_permittivity_11": {"r²SCAN+rVV10": 4.64, "r²SCAN": 4.63, "PBEsol": 5.04, "LDA": 4.97, "HSE06": 4.49}, "e33_C_per_m2": {"r²SCAN+rVV10": 1.89, "r²SCAN": 1.83, "PBEsol": 1.97, "LDA": 2.06, "HSE06": 1.91}, "e31_C_per_m2": {"r²SCAN+rVV10": -0.67, "r²SCAN": -0.65, "PBEsol": -0.7, "LDA": -0.73, "HSE06": -0.67}, "e15_C_per_m2": {"r²SCAN+rVV10": -0.31, "r²SCAN": -0.29, "PBEsol": -0.32, "LDA": -0.34, "HSE06": -0.3}, "d33_pm_per_V": {"r²SCAN+rVV10": 9.9, "r²SCAN": 9.4, "PBEsol": 11.7, "LDA": 12.0, "HSE06": 10.1}, "d31_pm_per_V": {"r²SCAN+rVV10": -3.9, "r²SCAN": -3.7, "PBEsol": -4.6, "LDA": -4.7, "HSE06": -3.9}, "d15_pm_per_V": {"r²SCAN+rVV10": -2.9, "r²SCAN": -2.7, "PBEsol": -3.3, "LDA": -3.3, "HSE06": -2.8}, "d33f_pm_per_V": {"r²SCAN+rVV10": 6.54, "r²SCAN": 6.3, "PBEsol": 7.44, "LDA": 7.53, "HSE06": 6.66}, "e31f_C_per_m2": {"r²SCAN+rVV10": -1.49, "r²SCAN": -1.41, "PBEsol": -1.61, "LDA": -1.71, "HSE06": -1.5}, "thickness_coupling_kt2_percent": {"r²SCAN+rVV10": 11.4, "r²SCAN": 10.7, "PBEsol": 12.5, "LDA": 13.4, "HSE06": 11.8}, "C33_GPa": {"r²SCAN+rVV10": 289, "r²SCAN": 290, "PBEsol": 265, "LDA": 274, "HSE06": 287}, "C11_GPa": {"r²SCAN+rVV10": 347, "r²SCAN": 346, "PBEsol": 325, "LDA": 340, "HSE06": 348}, "C12_GPa": {"r²SCAN+rVV10": 144, "r²SCAN": 141, "PBEsol": 140, "LDA": 149, "HSE06": 144}, "C13_GPa": {"r²SCAN+rVV10": 125, "r²SCAN": 122, "PBEsol": 123, "LDA": 131, "HSE06": 125}, "C44_GPa": {"r²SCAN+rVV10": 106, "r²SCAN": 107, "PBEsol": 98, "LDA": 102, "HSE06": 108}, "sound_speed_along_c_km_per_s": {"r²SCAN+rVV10": 9.73, "r²SCAN": 9.73, "PBEsol": 9.39, "LDA": 9.49, "HSE06": 9.71}, "gap_eV": {"r²SCAN+rVV10": 4.24, "r²SCAN": 4.26, "PBEsol": 3.69, "LDA": 3.74, "HSE06": 5.09}, "lattice_constants_A": {"r²SCAN+rVV10": [3.185, 5.026], "r²SCAN": [3.189, 5.036], "PBEsol": [3.192, 5.027], "LDA": [3.167, 4.983], "HSE06": [3.187, 5.022]}, "what_explains_them_in_r²SCAN+rVV10": {"c_over_a": 1.578, "mean_u": 0.3859, "least_and_most_buckling_of_a_column_A": [0.36, 0.64], "volume_per_cation_site_A3": 22.08, "density_g_per_cm3": 3.446, "by_element": {"Al": {"coordination": 4.0, "bond_A": 1.9, "bader_charge_e": 2.5, "born_charge_11_33_e": [2.58, 2.73], "shift_against_N_pm_per_MV_per_cm": 0.23, "shift_against_N_pm_per_percent_of_strain": 0.92}, "In": {"coordination": 4.0, "bond_A": 2.1, "bader_charge_e": 1.52, "born_charge_11_33_e": [2.62, 2.73], "shift_against_N_pm_per_MV_per_cm": 0.26, "shift_against_N_pm_per_percent_of_strain": 1.22}, "Sc": {"coordination": 4.0, "bond_A": 2.064, "bader_charge_e": 1.88, "born_charge_11_33_e": [2.97, 3.19], "shift_against_N_pm_per_MV_per_cm": 0.38, "shift_against_N_pm_per_percent_of_strain": 2.32}, "N": {"coordination": 3.9, "bond_A": 1.919, "bader_charge_e": -2.37, "born_charge_11_33_e": [-2.65, -2.8]}}, "largest_shear_stress_that_the_held_shape_leaves_GPa": 0.2, "effective_polar_frequency_11_33_per_cm": [637, 554], "ions'_part_of_the_permittivity_33": {"linear": 5.99, "between fields of ±1 MV/cm": 5.99}, "with_the_ions_clamped": {"e33_C_per_m2": -0.51, "C33_GPa": 413}, "ions'_part_of_e33_C_per_m2": {"linear": 2.4, "between strains of ±0.5%": 2.4}}}}, "changes": {"from": "AlN with Sc on 16.7% of the cation sites, stress-free", "the wurtzite phase's static permittivity along c": {"r²SCAN+rVV10": -0.07, "r²SCAN": -0.06, "PBEsol": -0.09, "LDA": -0.09, "HSE06": -0.09, "methods_agree_on_the_sign": "yes"}, "the wurtzite phase's e33, in C/m²": {"r²SCAN+rVV10": -0.1, "r²SCAN": -0.09, "PBEsol": -0.11, "LDA": -0.12, "HSE06": -0.1, "methods_agree_on_the_sign": "yes"}, "the wurtzite phase's d33 with its plane clamped, in pm/V": {"r²SCAN+rVV10": -0.44, "r²SCAN": -0.41, "PBEsol": -0.55, "LDA": -0.57, "HSE06": -0.45, "methods_agree_on_the_sign": "yes"}, "the wurtzite phase's thickness coupling kt², in %": {"r²SCAN+rVV10": -1.2, "r²SCAN": -1.1, "PBEsol": -1.3, "LDA": -1.5, "HSE06": -1.1, "methods_agree_on_the_sign": "yes"}, "the wurtzite phase's C33, in GPa": {"r²SCAN+rVV10": 4, "r²SCAN": 3, "PBEsol": 5, "LDA": 5, "HSE06": 4, "methods_agree_on_the_sign": "yes"}}, "r²SCAN+rVV10_structure_of_the_wurtzite_phase": {"cell_A": [[9.555, 0.0, 0.0], [0.0, 11.034, 0.0], [0.0, 0.0, 10.052]], "fractional_positions": {"Al": "0.0019 0.0012 0.0009; 0.1654 0.2471 0.9994; 0.9995 0.1635 0.2500; 0.1639 0.4056 0.2492; 0.9956 0.0003 0.5008; 0.1608 0.2493 0.5006; 0.9986 0.1665 0.7503; 0.1636 0.4105 0.7525; 0.0043 0.4983 0.9927; 0.1635 0.7548 0.9965; 0.1622 0.9242 0.2487; 0.9966 0.4965 0.5109; 0.1603 0.7557 0.5076; 0.9976 0.6670 0.7509; 0.1617 0.9222 0.7535; 0.3304 0.0003 0.0023; 0.4997 0.2508 0.0028; 0.3326 0.1708 0.2479; 0.5035 0.4078 0.2508; 0.5042 0.2464 0.4979; 0.3316 0.1625 0.7519; 0.3308 0.4932 0.0084; 0.4985 0.7517 0.9979; 0.5029 0.9235 0.2520; 0.5071 0.7538 0.5050; 0.4997 0.9191 0.7499; 0.8340 0.2498 0.9973; 0.6678 0.1637 0.2533; 0.6721 0.9993 0.5028; 0.8340 0.2491 0.5038; 0.6682 0.1659 0.7477; 0.8361 0.4164 0.7532; 0.6646 0.4995 0.9974; 0.8379 0.7518 0.9940; 0.8347 0.9230 0.2530; 0.6742 0.5007 0.5061; 0.8328 0.7509 0.5097; 0.6725 0.6704 0.7526; 0.8386 0.9173 0.7489", "In": "0.0006 0.6674 0.2536", "Sc": "0.3318 0.0015 0.4921; 0.5015 0.4106 0.7457; 0.3319 0.6719 0.2397; 0.3300 0.4967 0.4848; 0.3313 0.6684 0.7479; 0.6680 0.0006 0.9939; 0.8346 0.4111 0.2459; 0.6664 0.6713 0.2454", "N": "0.9987 0.0031 0.1907; 0.1639 0.2439 0.1888; 0.9973 0.1645 0.4416; 0.1457 0.4089 0.4369; 0.9990 0.0038 0.6901; 0.1651 0.2461 0.6920; 0.9995 0.1663 0.9399; 0.1685 0.4117 0.9414; 0.0142 0.4904 0.1778; 0.1666 0.7698 0.1805; 0.9983 0.6636 0.4653; 0.1500 0.9134 0.4366; 0.0016 0.4981 0.7003; 0.1524 0.7605 0.6956; 0.0017 0.6650 0.9410; 0.1660 0.9208 0.9424; 0.3332 0.0046 0.1985; 0.5028 0.2445 0.1927; 0.3314 0.1831 0.4360; 0.5193 0.4100 0.4433; 0.3303 0.9980 0.6986; 0.4988 0.2319 0.6853; 0.3338 0.1664 0.9437; 0.4966 0.4162 0.9518; 0.3327 0.4823 0.2032; 0.5003 0.7682 0.1830; 0.3325 0.6838 0.4541; 0.5151 0.9141 0.4407; 0.3203 0.4919 0.6887; 0.5140 0.7569 0.6930; 0.3310 0.6618 0.9613; 0.4862 0.9126 0.9372; 0.6679 0.0024 0.2006; 0.8330 0.2343 0.1861; 0.6706 0.1643 0.4440; 0.8347 0.4153 0.4543; 0.6703 0.9996 0.6970; 0.8337 0.2505 0.6936; 0.6654 0.1805 0.9351; 0.8341 0.4171 0.9447; 0.6553 0.4945 0.1837; 0.8322 0.7681 0.1796; 0.6699 0.6660 0.4536; 0.8342 0.9147 0.4449; 0.6799 0.5070 0.6952; 0.8351 0.7524 0.6975; 0.6671 0.6680 0.9444; 0.8482 0.9132 0.9350"}}, "run_times": ["one phase's search with PET-MAD, and its r²SCAN+rVV10 relaxations in our DFT code, 2 runs (96 atoms): 109 to 195 s each on 8 vCPUs (AMD EPYC).", "r²SCAN+rVV10 relaxations and responses to fields and strains, for 1 phase, in our DFT code (96 atoms): 58 s on one H200.", "the phases relaxed again in r²SCAN, in our DFT code, with steps from PET-MAD (96 atoms): 49 s on 8 vCPUs (AMD EPYC).", "r²SCAN relaxations and responses to fields and strains, for 1 phase, in our DFT code (96 atoms): 43 s on one H100.", "the phases relaxed again in PBEsol, in our DFT code, with steps from PET-MAD (96 atoms): 32 s on 8 vCPUs (AMD EPYC).", "PBEsol relaxations and responses to fields and strains, for 1 phase, in our DFT code (96 atoms): 48 s on one H200.", "the phases relaxed again in LDA, in our DFT code, with steps from PET-MAD (96 atoms): 37 s on 8 vCPUs (AMD EPYC).", "LDA relaxations and responses to fields and strains, for 1 phase, in our DFT code (96 atoms): 39 s on one H200.", "HSE06 relaxations and responses to fields and strains, for 1 phase, in our DFT code (96 atoms): 110 s on one H200."]}